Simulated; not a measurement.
{"formula": "Ba2Ag4Zn3Al", "space_group": "P-4m2", "property": "orbital make-up of the electronic states", "method": {"name": "r²SCAN, with Löwdin's projections of the states", "program": "our DFT code", "known_error": "In our tests on 61 crystals, our DFT code and VASP agreed within 0.05 eV on a centre and 1 point on a share nine times in ten, but another choice of orbitals often changes a share by 10 to 60% of itself, and typically moves a centre by 0.1 eV, or by 0.3 for an early metal's d and 0.7 for a metal's p."}, "notes": ["Our DFT code projects the states on free atoms' orbitals, made orthogonal by Löwdin's method, and our own script averages over energy, so counts and shares are approximate.", "A shell's centre is the mean energy of the middle 80% of its filled states, over all its element's atoms, and its marks are the means around their 10% and 90% points. Its count includes its share of the bonds, so a formally empty shell has one too.", "In our tests against measurement (in arXiv:1505.05245 and arXiv:2007.11150), r²SCAN put the d states of Zn and Cd 1.6 to 3.2 eV too high.", "Energies are from the Fermi level, and states are counted down to −12 eV, or −17 for Ba 5p, Zn 3d and Al 3p. A shell may have gaps between its marks, so its centre is a mean and needn't be a level. Weight in a distant band can pull a mark far out, and the centre too.", "Densities of states are of both spins, and are converged to about 5%, except beside narrow peaks and in dips. Those at the Fermi level are averaged over about 0.1 eV, so beside a steep edge they take in its tail.", "The empty d shell of Ba is projected on for the shares, and not for the counts.", "The d shell of Ba is wide enough to take in part of the neighbours' states, so its weight at the Fermi level can be too high.", "These states are calculated without spin–orbit coupling, which would split Ba 5p."], "caution": "Some of these results are doubtful; see the notes after them.", "values": {"filled_shells": {"Ba 5p": {"electrons_per_atom": 6.0, "centre_eV": -13.79, "lower_mark_eV": -13.9, "upper_mark_eV": -13.6}, "Ag 4d": {"electrons_per_atom": 9.9, "centre_eV": -5.13, "lower_mark_eV": -6.0, "upper_mark_eV": -4.5}, "Zn 3d": {"electrons_per_atom": 10.0, "centre_eV": -7.48, "lower_mark_eV": -7.6, "upper_mark_eV": -7.1}, "Al 3p": {"electrons_per_atom": 2.9, "centre_eV": -2.16, "lower_mark_eV": -6.1, "upper_mark_eV": -0.2}}, "states_at_the_fermi_level_per_eV_per_atom": 0.46, "mean_states_per_eV_per_atom_in_ranges_from_the_fermi_level": {"−1.5 to 0 eV": 0.38, "−0.3 to 0 eV": 0.46, "0 to 0.3 eV": 0.48, "0 to 1.5 eV": 0.52}, "shares_at_the_fermi_level_percent": {"Ba 5d": 30, "Al 3p": 20, "Ag 4d": 3, "the rest": 47}, "states_at_the_fermi_level_per_eV_per_atom_of_its_element": {"Ba 5d": 0.7, "Ag 4d": 0.035, "Zn 3d": 0.005, "Al 3p": 0.91}}, "structure": {"cell": {"a": 4.709, "c": 10.525}, "sites": [["Ba", "2g", 0, 0.5, 0.2459], ["Ag", "1a", 0, 0, 0], ["Ag", "1b", 0.5, 0.5, 0], ["Ag", "2g", 0, 0.5, 0.6217], ["Zn", "1c", 0.5, 0.5, 0.5], ["Zn", "2g", 0, 0.5, 0.8789], ["Al", "1d", 0, 0, 0.5]], "relaxed_in": "r²SCAN", "starting_structure": "a calculated one from the Alexandria database"}, "ground_state": {"method": "r²SCAN", "program": "our DFT code", "energy_above_hull_meV_per_atom": 71, "magnetic_order": "none"}, "notes_on_the_results": {"notes": ["Within 1.5 eV of the Fermi level the density of states, per eV and atom and averaged over about 0.1 eV, is highest (0.67) at +0.65 eV. Within 1.5 eV of the Fermi level it is lowest (0.28) at −1.25 eV.", "The rest of the states lies in shells that aren't named, such as most elements' outer s, or in no orbital, as between the atoms. At the Fermi level it is so large that the named shells are a poor description. Most metals' empty p shells aren't projected on, so their neighbours' counts and shares take in part of that weight."]}, "run_times": {"this_property": ["Our DFT code, r²SCAN single point with density of states, 2 runs (10 atoms, 256 k-points, 1,372-point k-mesh for the density of states): 37 to 40 s each on 16 vCPUs (AMD EPYC).", "Of these, the runs added for the analysis of the shells (methods run: r²SCAN) used 11 vCPU-minutes.", "Of these, the runs added for the analysis of the Fermi level (methods run: r²SCAN) used 9.9 vCPU-minutes.", "A calculation may also rest on runs that weren't added for it."]}}